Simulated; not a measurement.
{"formula": "Ti3CoPd2", "space_group": "P4/mmm", "property": "plasma frequency and Fermi velocity", "method": {"name": "r²SCAN", "program": "The DFT code and BoltzTraP2 26.3.1", "known_error": "In our tests on 28 metals, its plasma frequencies missed the measured ones by 13% in the median and were mostly too high, most of all in the magnets Fe and FeSn, at 1.7 and 2.6 times the measured."}, "notes": ["BoltzTraP2 interpolated the bands from 1360 irreducible k-points. The sums over the Fermi surface are at 300 K, without spin–orbit coupling. The plasma frequency is Drude's, unscreened. All electrons are taken to have one mean free path λ, which isn't calculated. Correlations that make electrons heavier are left out.", "These are the figures of the magnetic order that is given, and can change much with that order.", "The remaining notes are on the crystal's structure and ground state.", "r²SCAN puts the magnetic metals Cr, Fe and Co too low in energy beside many of their compounds, so one that has been made can seem unstable, most of all where that element is among its competing phases.", "r²SCAN can give a metal moments that are too large, or that the real one lacks, and can choose the wrong order."], "caution": "The crystal's structure or ground state is in some doubt; see the notes after the results.", "structure": {"cell": {"a": 2.949, "c": 10.263}, "sites": [["Ti", "1a", 0, 0, 0], ["Ti", "2g", 0, 0, 0.3533], ["Co", "1d", 0.5, 0.5, 0.5], ["Pd", "2h", 0.5, 0.5, 0.1857]], "relaxed_in": "r²SCAN", "starting_structure": "a calculated one from the Alexandria database"}, "values": {"plasma_frequency_eV": 4.03, "rms_fermi_velocity_1e5_m_per_s": 3.37, "resistivity_times_mean_free_path_1e-16_ohm_m2": 11.0, "lowest_plasma_frequency_eV": 2.71, "highest_plasma_frequency_eV": 4.56, "resistivity_times_mean_free_path_along_best_axis_1e-16_ohm_m2": 8.68, "resistivity_times_mean_free_path_along_worst_axis_1e-16_ohm_m2": 24.1, "spin_polarisation_of_current_percent": 15}, "ground_state": {"method": "r²SCAN", "program": "dft", "energy_above_hull_meV_per_atom": 29, "magnetic_order": "ferromagnetic", "kind_of_order_is_decided_in_this_method": false}, "notes_on_the_results": {"notes": ["The plasma frequency is 4.56 eV in the ab plane and 2.71 along c, with a root mean square of 4.03.", "The resistivity times λ is 8.68 × 10⁻¹⁶ Ω m² in the ab plane and 24.1 along c, with a harmonic mean of 11.0.", "The mean plasma frequency is 3.06 eV for the majority spin and 2.63 eV for the minority spin, which add in squares. In these sums the two spins have 0.53 and 0.29 states per eV and atom, with root-mean-square velocities of 3.18 and 3.68 × 10⁵ m/s. With one relaxation time, the current's spin polarisation is 15%, in favour of the majority spin.", "The remaining notes are on the crystal's structure and ground state.", "The magnetic order is undecided, since the lowest states are too close to rank with confidence."]}, "run_times": {"this_property": ["r²SCAN single point with band energies, 8 runs (6 atoms, 1,152 k-points, spin-polarised): from 14 s (bands at 225 k-points) to 25 s (bands at 680 k-points) on 16 vCPUs (AMD EPYC), summing to 2.5 min.", "BoltzTraP2, band interpolation and Boltzmann transport, 4 runs (6 atoms, 14 bands): from 12 s (90 irreducible k-points) to 31 s (1,360 irreducible k-points) on 4 vCPUs (AMD EPYC), summing to 71 s.", "Together these used 45 vCPU-minutes."]}}